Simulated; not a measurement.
{"formula": "Li2Ti2CoIrSi2", "space_group": "P-4m2", "property": "elastic stiffness", "method": {"name": "r²SCAN, from the stresses under strains of about 1% with the atoms relaxed, at 0 K", "program": "dft", "known_error": "In our tests of r²SCAN on semiconductors and insulators without moments, the bulk modulus was typically 6% from the measured one (167 crystals), and the shear modulus 4%, mostly too high (57)."}, "notes": ["The constants are the independent ones, in Voigt's notation, with x along a and y in the plane of a and b.", "The first three moduli are a polycrystal's, as Hill's means of Reuss's and Voigt's bounds, and they give the sound speeds and the Debye temperature. The hydrostatic bulk modulus is a single crystal's, in the limit of zero pressure. The minimum conductivity is Cahill's estimate of what vibrations alone would carry in the same solid fully disordered, at high temperature, and isn't the crystal's.", "An elastically stable crystal can still have unstable vibrations.", "The values leave out spin–orbit coupling.", "The remaining notes are on the crystal's structure and ground state.", "r²SCAN puts the magnetic metals Cr, Fe and Co too low in energy beside many of their compounds, so one that has been made can seem unstable, most of all where that element is among its competing phases.", "In an intermetallic compound, boride, carbide or silicide of a transition metal, the gap in r²SCAN can be too wide as well as too narrow."], "structure": {"cell": {"a": 4.116, "c": 5.864}, "sites": [["Li", "1a", 0, 0, 0], ["Li", "1c", 0.5, 0.5, 0.5], ["Ti", "2g", 0, 0.5, 0.2355], ["Co", "1b", 0.5, 0.5, 0], ["Ir", "1d", 0, 0, 0.5], ["Si", "2g", 0, 0.5, 0.7574]], "relaxed_in": "r²SCAN", "starting_structure": "a calculated one from the Open Quantum Materials Database"}, "values": {"bulk_modulus_GPa": 172, "shear_modulus_GPa": 107, "young_modulus_GPa": 267, "poisson_ratio": 0.24, "elastically_stable": true, "elastic_constants_GPa": {"C11": 332, "C12": 53.4, "C13": 126, "C33": 275, "C44": 139, "C66": 73.5}, "density_g_per_cm3": 6.97, "hydrostatic_bulk_modulus_GPa": 172, "bulk_modulus_bounds_GPa": [172, 172], "shear_modulus_bounds_GPa": [102, 113], "universal_anisotropy_index": 0.53, "bulk_over_shear_modulus": 1.6, "young_moduli_along_x_y_z_GPa": [275, 275, 192], "linear_compressibilities_along_x_y_z_per_TPa": [2.0, 2.0, 1.81], "longitudinal_sound_speed_km_per_s": 6.72, "transverse_sound_speed_km_per_s": 3.92, "mean_sound_speed_km_per_s": 4.35, "debye_temperature_K": 560, "minimum_lattice_thermal_conductivity_W_per_m_K": 1.5}, "ground_state": {"method": "r²SCAN", "program": "dft", "energy_above_hull_meV_per_atom": 10, "magnetic_order": "none"}, "run_times": {"this_property": ["r²SCAN relaxation in a fixed cell for the elastic constants, 2 runs (8 atoms, 245 k-points, 5 steps): 18 to 40 s each on 16 vCPUs (AMD EPYC).", "r²SCAN relaxation in a fixed cell for the elastic constants, 2 runs (8 atoms, 245 k-points, 4 steps): 49 to 52 s each on 4 vCPUs (Intel Xeon).", "Together these used 22 vCPU-minutes."]}}